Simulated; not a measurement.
{"formula": "PdAgZn2", "space_group": "P2/m", "property": "optical response and colour of a metal", "method": {"name": "r²SCAN", "program": "dft", "known_error": "In our tests on 21 metals, its reflectance near 633 nm missed the measured one by 4 percentage points in the median, but by 19 to 28 in copper, TiN and AuAl₂, and in an earlier test by 38 in VN."}, "notes": ["The spectrum is that of independent particles, without local fields or spin–orbit coupling. The free electrons' damping isn't calculated, but taken as 0.1 eV. The transitions between bands are smeared by 0.1 eV, and their lifetimes, which would smooth peaks and dips, are left out.", "A reflectance is a flat surface's at normal incidence, and the colour is that of its mirror reflection in daylight. They and ε are means over polarisations. The film is free-standing and has that mean ε, and the sunlight is AM1.5G. The sphere is far smaller than the wavelength, and a value for a range is a mean over photon energy.", "r²SCAN puts the filled d bands of Ag too high, so any transitions from them begin too low, in a true metal by some tenths of an eV.", "The lowest plasmon is taken as the first energy at which ε₁ rises through zero with an ε₂ under 2, or under 5 if that zero is sharp."], "values": {"unscreened_plasma_energy_of_free_electrons_eV": 7.55, "least_unscreened_plasma_energy_over_polarisations_eV": 6.95, "polarisation_of_plasmon_and_onset": "in the direction in which the crystal conducts best", "lowest_plasmon_eV": null, "interband_onset_eV": null, "reflectance_percent": {"450 nm": 46, "550 nm": 74, "633 nm": 85, "650 nm": 87}, "permittivity_at_633_nm": {"ε1": -14, "ε2": 4.6}, "interband_ε2": {"0.5 eV": 92, "0.75 eV": 31, "1 eV": 17, "1.25 eV": 8.6, "1.5 eV": 5.8, "2 eV": 3.8, "3 eV": 6.4, "5 eV": 5.1}, "plasmonic_quality_−ε1/ε2_at_633_nm": 3.0, "colour_CIELAB": {"L*": 89, "a*": 2, "b*": 24, "C*": 24}, "sunlight_absorbed_by_an_opaque_piece_percent": 20, "daylight_through_a_10_nm_film_percent": 52, "width_of_hyperbolic_range_eV": 0.0, "absorption_of_a_small_sphere_in_water_um2_per_um3": {"400 to 700 nm": 33, "700 to 1350 nm": 1.4}, "mean_interband_ε2_from_800_to_2500_nm": 24}, "structure": {"cell": {"a": 4.455, "b": 2.952, "c": 8.985, "beta": 94.55}, "sites": [["Pd", "2m", 0.2316, 0, 0.3815], ["Ag", "2m", 0.236, 0, 0.884], ["Zn", "2n", 0.2682, 0.5, 0.623], ["Zn", "2n", 0.2663, 0.5, 0.1438]], "relaxed_in": "r²SCAN", "starting_structure": "a calculated one from the Alexandria database"}, "ground_state": {"method": "r²SCAN", "program": "dft", "energy_above_hull_meV_per_atom": 36, "magnetic_order": "none"}, "notes_on_the_results": {"notes": ["The free electrons' plasma energy is 7.55 eV (8.1 at 17° from a, 7.5 at 22° from c and 6.9 along b). The plasmon is given for light polarised in the direction in which the crystal conducts best. That polarisation's ε₁ first rises through zero at 8.42 eV, but with an ε₂ of 2.9 that is too damped to count as a plasmon. With such a loss a zero counts only if its width is under a fifth of its energy, and this one's width is more than that energy. That polarisation has no plasmon up to 24 eV.", "Up to 8 eV, the mean ε₂ of the transitions between bands has a local peak of 7.5 at 3.7 eV. For light polarised in the direction in which the crystal conducts best, the ε₂ of the transitions between bands is already over 1 at 0.3 eV, the lowest energy that is looked at, so no onset is given.", "At 633 nm, by axis, ε is −16 + 4.1i at 28° from c, −14 + 3.3i at 33° from a and −12 + 6.3i along b. Depending on the polarisation, the reflectance runs from 78 to 89%, a contrast of 11 points.", "The absorption of a small sphere of it in water has no strong, clear peak between 0.5 and 5 eV, but rises to 82 μm² per μm³ by 5 eV. The sphere's plasmon needs ε₁ near −3.5 and a small ε₂.", "From 7.00 eV to 8 eV, the highest that is looked at, ε₁ is negative for one polarisation and positive for another, and that is the widest of several such stretches. But to count as hyperbolic it has to be larger in size than ε₂ in both, and no such range is 0.05 eV wide. Within that stretch it comes nearest at 7.54 eV, where ε is −0.24 + 3.1i at 24° from a and 0.26 + 3.2i at 28° from c."]}, "run_times": {"this_property": ["r²SCAN single point with independent-particle optics (8 atoms, 528 k-points, 264-point k-mesh for the optics, 110 bands, k·p interpolation between the k-points): 91 s on 4 vCPUs (AMD EPYC)."]}}